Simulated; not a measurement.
{"film": "amorphous In–Ga–Zn oxide (In:Ga:Zn = 5:1:6)", "defect": "one added H", "series": "Added H atoms in amorphous In–Ga–Zn oxide (In:Ga:Zn = 5:1:6), from site to site", "method": "Plane-wave PAW DFT in our DFT code, at the one k-point (¼, ¼, ¼) and at the film's own fixed lattice. r²SCAN found the structures, with the middle of a smooth cutoff at 330 eV in the searches and then at 540 eV. HSE06, DD-PBE0 and HISS are single points at those structures, at 510 eV. DD-PBE0 has 1/ε∞ = 0.256 of exact exchange, by the film's calculated ε∞, and HISS is a double range-separated hybrid. An even number of electrons was relaxed without spin, and then tested for a lower magnetic state in r²SCAN, but in the hybrids only at saddles with a narrow gap. \"HSE06, relaxed\" is no single point, but has each structure converged again in HSE06. At each charge DFT relaxed starting structures about the site, and for a full shell that stayed there a learned potential proposed more. The lowest form at the site was taken, which needn't be the lowest in the cell. Where hops were searched, it then settled, step by step, into any lower minimum that it reaches with its electrons kept, either over less than 0.2 eV or, if that minimum is no hop away, by a way no higher than its lowest hop. Values are for the settled form unless they say otherwise. H was searched throughout one sphere, of radius 3.5 Å about an O, so its forms lie at different places. At +1 it's a hydroxyl. At −1 it was searched as H⁻ on metal, and separately as a hydroxyl beside two electrons that metals trap within 4.2 Å of the H, and a level takes the lower of those in each method unless it says otherwise. That second search mostly began by drawing two metals together as the O between them made way. It had no learned potential, hops or settling, so how fast its form arises is unknown, and charge 0 wasn't started from it. A formation energy has the Fermi level at the conduction edge, counts O from ½O₂ and H from ½H₂ at rest, and has Kumagai and Oba's correction for a charge's images. A level (q/q′) is the Fermi level at which those charges tie. Levels are counted from the same method's conduction edge in the perfect cell, with its atoms at rest, so a negative one is in the gap and a positive one in the band. That edge is at Γ, from a 2×2×2 mesh. Electrons that spread over more than a quarter of the atoms are the band's, and give no value. Atoms' shares and charges, lengths and harmonic wavenumbers are r²SCAN's. A free energy adds the ideal gas and three modes for each atom that comes or goes, and no other change in the film's vibrations or edges. To see whether the glass itself had relaxed, each full shell's form was undone, with any missing O put back in the best of up to 25 holes. A form one hop away wasn't, and may include such a gain. It's the end of one of the lowest few hops, and others may end lower. In, Ga and Zn count as bonded to O within 2.65, 2.35 and 2.5 Å, and to H within 2.45, 2.2 and 2.25. A bond to O is broken or made if it passes that by 0.15 Å on both sides. Coordinates are in Å from the O, the vacant site, the H or the middle of two H.", "film's_making": "The film is modelled by 7 cubic, periodic and stoichiometric cells of 162 atoms, with no surface and no hydrogen of their own. A learned potential cooled each from a melt, at 10 K/ps from 1,900 to 700 K, at no pressure. 1 more of this film's cells was dropped for beginning to crystallise. r²SCAN relaxed the cells to zero pressure, though a cube keeps a shear stress of about 1 GPa, and aged them: it put a vacancy (neutral, and +2) or a proton at each O, or a hydride beside each metal atom, relaxed, undid that and relaxed again, and kept any form that was over 0.04 eV lower with no O–O or metal–metal bond. A wider search can still find lower ones. A sputtered or ALD film isn't made so, and its structure may differ.", "known_errors": "At 34 sites r²SCAN's search was repeated with twice the effort and another seed. Of their 60 forms, 49 kept their energy within 0.05 eV. Seven came out lower, by up to 0.4 eV (about 30% of r²SCAN's gap), and four higher, by up to 0.75. Forms in five compositions were relaxed again in cells eight times as large, in r²SCAN at the lower cutoff and with no new search. Some bare vacancies then gave their electrons to the band, and fell by 0.4 to 1.5 eV (30% of r²SCAN's gap or more), so the small cell can hold forms that a film wouldn't. They were all three neutral ones whose filled level lay within 0.3 eV of the conduction edge, three of 13 from there to 0.7, and seven of nine at +1 within 0.6, but none of 13 deeper forms. With electrons kept at the defect, 39 levels moved by 0.05 eV (root mean square; 4% of that gap), and 81 formation energies by 0.06, but 20 others, in which more than five atoms move over 0.5 Å, by 0.18 (15%). At the same structures, 16 r²SCAN levels differed in VASP by 0.04 eV, and 40 formation energies by 0.07 (root mean squares; 3 and 5% of the gap). From each method's conduction edge, 29 levels lay on average 0.57 eV higher in r²SCAN than in the RPA with G₀W₀'s edge, and 0.40 higher in HSE06 (19 and 14% of G₀W₀'s gap). DD-PBE0's and HISS's differed from the RPA's by 2 and 5% of it (root mean squares), though their gaps are 17% wider. Those tests were made before the hydroxyl was searched at −1. With about twice the starts its energy stayed within 0.05 eV at 17 of 24 sites, fell at six, by up to 0.3 eV (about 25% of r²SCAN's gap), and rose at one, by 0.4. A site then also starts from the whole cell's other minima, which lowered about one in eight, by a median of 0.3 eV and up to 1.2. Others may be missed by as much. In cells eight times as large, 20 forms with two electrons trapped beside one H were relaxed again too. Five of the nine whose filled level lay over r²SCAN's conduction edge or within 0.3 eV of it gave them to the band, but none of 11 deeper ones. With their electrons kept, their levels moved by 0.05 eV (root mean square; 3% of r²SCAN's gap). With the hydroxyl, 13 r²SCAN levels differed in VASP by 0.02 eV (2% of the gap), and 11 lay on average 0.57 eV over the RPA's, HSE06's 0.36 over, DD-PBE0's 0.04 under and HISS's 0.06 over (19, 12, 1 and 2% of G₀W₀'s gap). The correction for images puts its whole charge at the H, which by a model of two point charges lowers its level by about 0.02 eV.", "lab_check": "We found no measured thermodynamic level or formation energy of this defect in an amorphous film, so those and their trends with composition are unchecked. r²SCAN and HSE06 make H a shallow donor in crystalline ZnO, In₂O₃ and β-Ga₂O₃, as H or muonium is observed to be, while DD-PBE0 and HISS put its (+1/−1) level 0.3 eV under β-Ga₂O₃'s conduction edge. In dense amorphous InGaZnO₄ each method makes the lowest H⁺ stabler than the lowest H⁻ up to the conduction edge, in all eight cells, and in HSE06 no neutral atom was stable at any of 58 sites, as measured carriers and muons imply. A hydroxyl beside two trapped electrons, which was searched after that check, is stabler than the cell's lowest H⁺ at the edge in one of them in DD-PBE0 and HISS, and in none in r²SCAN or HSE06. With no bar set, H⁻'s filled level there (at the 50 or so sites where it stood out from the valence band) was on average 27% shallower in HSE06 than a measured state that grows with H but may be OH's, and 3 to 6% deeper in HISS and DD-PBE0. Five of hydrogen's harmonic wavenumbers in crystalline ZnO and In₂O₃ were 5.3% from measured ones in r²SCAN (root mean square, with the stretches' anharmonicity taken out), which just misses our bar of 5%. HSE06's gap of amorphous InGaZnO₄ is 21% under measured ones, and DD-PBE0's and HISS's are 8 to 9% over.", "cell": {"atoms": "In30 Ga6 Zn36 O90", "side_Å": 12.78, "film's_density_g/cm³": 6.14}, "site": "cell 3, site 79, an O that was chosen at random, apart from its cell's others", "cell's_gap_eV": {"r²SCAN": 0.97, "HSE06": 2.08, "DD-PBE0": 2.82, "HISS": 2.95, "HSE06, relaxed": 2.13}, "calculated_static_permittivity_in_the_correction": 13.6, "charges": [{"charge": "+1", "starting_structures": "56, of which 11 went to another place or bonding", "hydrogen_is": "a hydroxyl", "hydrogen": [{"nearest_O_Å": 0.998, "next_O_Å": 1.73, "between_those_O_Å": 2.71, "nearest_O's_metals": "Zn at 2.10 Å (4 O), In at 2.28 Å (5 O), In at 2.36 Å (6 O)", "Bader_charge_e": 0.62}], "from_the_chosen_site_Å": 2.49, "film's_change": {"furthest_move": "In by 1.29 Å", "move_over_0.5_Å": "2 In, 1 Zn and 1 O", "bonds_broken": "2 In–O and 1 Zn–O", "bonds_made": "6 In–O and 1 Zn–O"}, "atoms_within_3.5_Å_xyz": "H 0.00 0.00 0.00; O -0.88 0.25 -0.39; O 1.58 -0.58 0.37; Zn -0.40 1.95 -1.52; In -1.51 -2.01 -0.50; O -1.41 -1.49 1.58; In -2.29 0.45 1.39; O 0.34 -2.72 -1.18; In 2.87 -0.16 -1.22; O 0.21 3.16 -0.19; Ga 2.50 -0.14 1.96; Zn -0.28 -1.07 3.20; In 2.00 -2.77 0.64; O 1.24 0.14 3.26", "H's_wavenumbers_cm⁻¹": [3102, 1155, 1003], "formation_energy_eV": {"r²SCAN": -1.34, "HSE06": -1.02, "DD-PBE0": -0.69, "HISS": -0.5, "HSE06, relaxed": -0.98}, "of_which_the_images'_correction_in_r²SCAN_eV": 0.1}, {"charge": "0", "searched_without": "any start from the hydroxyl beside trapped electrons, which with one electron may be a form too, and the lowest", "starting_structures": "2, of which 1 trapped their charge elsewhere in the film and 1 gave electrons to the conduction band", "no_form": "r²SCAN found none here, and the hybrids weren't tried."}, {"charge": "−1", "searched_as": "H⁻ on metal", "starting_structures": "45, of which 7 went to another place or bonding and 9 gave electrons to the conduction band", "hydrogen_is": "H on metal", "hydrogen": [{"nearest_O_Å": 2.59, "its_metals": "Zn at 1.66 Å (3 O), In at 2.03 Å (4 O)", "Bader_charge_e": -0.48}], "from_the_chosen_site_Å": 2.95, "film's_change": {"furthest_move": "O by 1.25 Å", "move_over_0.5_Å": "2 O and 2 Zn", "bonds_broken": "1 In–O and 4 Zn–O", "bonds_made": "2 In–O and 1 Zn–O"}, "atoms_within_3.5_Å_xyz": "H 0.00 0.00 0.00; Zn -1.51 -0.51 0.46; In 0.98 1.77 0.17; O 2.43 0.61 -0.66; O -0.46 1.92 -1.72; In 2.05 -1.46 -0.74; O -1.19 -1.00 2.30; O 0.46 -2.77 0.14; O 0.35 1.71 2.25; O 0.55 -1.37 -2.44; O -2.80 0.93 0.44; Zn 0.00 0.51 -2.95; O -2.06 -2.03 -0.80; Ga -0.48 -2.66 -1.50; Zn 0.22 -0.04 3.12; Zn -2.30 2.18 -1.06; Zn -0.47 -2.78 1.98", "H's_wavenumbers_cm⁻¹": [1539, 802, 635], "highest_filled_Kohn–Sham_level_with_over_8%_on_H,_where_near_or_over_the_valence_edge_eV": {"HSE06": -1.98, "DD-PBE0": -2.72, "HISS": -2.84, "HSE06, relaxed": -2.03}, "formation_energy_eV": {"r²SCAN": 1.33, "HSE06": 1.24, "DD-PBE0": 0.91, "HISS": 0.93, "HSE06, relaxed": 1.22}, "of_which_the_images'_correction_in_r²SCAN_eV": 0.07, "to_add_for_a_free_energy_eV": {"for its H, against 0.05 bar of H₂": {"100 °C": 0.3}}}, {"charge": "−1", "searched_as": "a hydroxyl beside two trapped electrons", "starting_structures": "98, of which 68 gave electrons to the conduction band, 8 trapped their charge elsewhere in the film and 3 went to another place or bonding. The structure given was relaxed from a minimum of another search in this cell", "hydrogen_is": "a hydroxyl", "hydrogen": [{"nearest_O_Å": 0.984, "next_O_Å": 1.82, "between_those_O_Å": 2.8, "nearest_O's_metals": "In at 2.09 Å (5 O), Zn at 2.25 Å (5 O), Zn at 2.27 Å (5 O)", "Bader_charge_e": 0.59}], "trapped_electrons": {"of_the_highest_filled_level": "In with 4 O has 21% (and gains 0.66 e), Zn with 3 O has 16% (and gains 0.33 e)", "closest_of_those_metals": "In–Zn at 2.62 Å, against 3.34 in the perfect film"}, "from_the_chosen_site_Å": 3.32, "film's_change": {"furthest_move": "O by 2.36 Å", "move_over_0.5_Å": "12 O, 4 In and 2 Zn", "bonds_broken": "5 In–O, 1 Ga–O and 4 Zn–O", "bonds_made": "5 In–O, 2 Ga–O and 5 Zn–O"}, "atoms_within_3.5_Å_xyz": "H 0.00 0.00 0.00; O -0.88 -0.29 0.33; O 1.65 0.67 -0.39; In -0.49 -0.28 2.39; In 1.41 -0.42 -2.15; Zn -1.89 1.72 0.54; Ga 0.89 2.34 -0.78; Zn -0.42 -2.58 -0.62; O -0.25 -1.58 -2.33; O -0.33 2.88 0.46; O 0.25 1.71 -2.44; O 0.87 -2.77 0.84; Zn -2.87 -0.70 -0.64; O 0.87 1.22 2.68; O -2.72 1.22 -1.18; O -2.02 1.33 2.52", "H's_wavenumbers_cm⁻¹": [3346, 1019, 863], "trapped_electrons'_Kohn–Sham_level_eV": {"r²SCAN": 0.04, "HSE06": -0.5, "DD-PBE0": -1.19, "HISS": -0.94, "HSE06, relaxed": -0.65}, "formation_energy_eV": {"r²SCAN": 1.02, "HSE06": 0.81, "DD-PBE0": 0.5, "HISS": 0.64, "HSE06, relaxed": 0.77}, "of_which_the_images'_correction_in_r²SCAN_eV": 0.08, "relaxed_at_+1,_in_r²SCAN_at_the_lower_cutoff": {"over_the_form_given_at_+1_eV": 1.69, "film's_furthest_atom_from_its_first_place_Å": 1.73}}], "level_(+1/−1)_from_the_conduction_edge_eV": {"r²SCAN": 1.18, "HSE06": 0.92, "DD-PBE0": 0.59, "HISS": 0.57, "HSE06, relaxed": 0.88}, "that_level_with_each_form_at_−1_eV": {"searched as H⁻ on metal": {"r²SCAN": 1.34, "HSE06": 1.13, "DD-PBE0": 0.8, "HISS": 0.72, "HSE06, relaxed": 1.1}, "searched as a hydroxyl beside two trapped electrons": {"r²SCAN": 1.18, "HSE06": 0.92, "DD-PBE0": 0.59, "HISS": 0.57, "HSE06, relaxed": 0.88}}, "stable_charge_at_the_conduction_edge,_before_any_hop": {"r²SCAN": "+1", "HSE06": "+1", "DD-PBE0": "+1", "HISS": "+1", "HSE06, relaxed": "+1"}, "those_methods_agree_on_it": true, "notes": ["In the second form at −1, in r²SCAN, the highest filled level lies over the conduction edge or within 0.3 eV of it, so in a larger cell the band may take its electrons.", "In the second form at −1, a start whose charge was trapped further off, and so doesn't count as this defect's, lay 0.2 eV lower in the search.", "In the second form at −1, the film doesn't go back once the defect is undone, but in r²SCAN stays 1.14 eV over where it began."], "note_on_the_runs": "A run of rough relaxations has up to four, with the time of all and the steps of the longest.", "run_times": ["rough r²SCAN relaxations of a search, in our DFT code, 33 runs (162 to 163 atoms): 49 to 529 s each on 8 vCPUs (AMD EPYC).", "relaxations with a learned potential, and not DFT, 2 runs (163 atoms): 6 to 7 s each on one shared H100.", "r²SCAN relaxation and single point, in our DFT code, 4 runs (162 to 163 atoms): 187 to 253 s each on 8 vCPUs (AMD EPYC).", "single points in HSE06, DD-PBE0, HISS, with the search for lower states, in our DFT code, 3 runs (162 to 163 atoms): 36 to 49 s each on one H200.", "HSE06 relaxation and single point, in our DFT code, 3 runs (162 to 163 atoms): 19 to 24 s each on one H200.", "r²SCAN force constants by finite differences, in our DFT code, 3 runs (163 atoms): 270 to 370 s each on 8 vCPUs (AMD EPYC).", "the molecule H₂ in each method, in our DFT code (2 atoms): 73 s on one H200.", "rough r²SCAN relaxations of a search, in our DFT code, 28 runs (162 to 163 atoms): 91 to 1,970 s each on 4 vCPUs (AMD EPYC, Intel Xeon).", "single points in HSE06, DD-PBE0, HISS, with the search for lower states, in our DFT code (163 atoms): 60 s on one H100.", "HSE06 relaxation and single point, in our DFT code (163 atoms): 27 s on one H100.", "r²SCAN relaxation and single point, in our DFT code (162 atoms): 16 s on one H200.", "single points in r²SCAN, HSE06, DD-PBE0, HISS, with the search for lower states, in our DFT code (162 atoms): 139 s on one H200.", "single points in HSE06, with the search for lower states, in our DFT code (162 atoms): 37 s on one H200."]}